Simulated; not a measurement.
{"material": "amorphous SiO₂/largely crystalline HfO₂ with an oxide layer of 50% Ba and 50% Ca", "family": "dipole layers between amorphous silica and largely crystalline hafnia", "design": {"dopant": "Ca", "codopant": "Ba", "share": 50}, "added_cations_1e14_per_cm2": {"Ba": 3.63, "Ca": 3.63}, "method": "Learned potentials made this structure. NEP89 quenched the two films, and PET-MAD relaxed them, and then, with every mass set to 25 u, melted the middle of the stack at 5000 K, held it at 3200 K for 4.5 ps, cooled it to 1400 K in 9 ps and then to 100 K, and relaxed it. r²SCAN at 500 eV (PAW, Γ point, dipole correction) then relaxed it for up to 12 steps, towards 0.12 eV/Å. Atoms tagged 0 stayed where the potentials put them, and those tagged 2 moved as one body. The undoped stacks' and crystalline oxides' values were calculated beforehand in the DFT code, with the same PAW files. A threshold shift is the vacuum step of a blank, which is the same stack with a layer of HfO₂, less this stack's.", "check_against_measurements": "This method missed its check: for six elements, differences between mean shifts were 0.32 V off, where 0.25 was allowed and predicting no change gives 0.44. That supports a large change's direction, and not its size. The other quantities are unchecked. No measured shift was compared for Ba. No measured shift was compared for Ca.", "limits": "There is no silicon channel, gate metal or fixed charge, and the layer was put at the interface by hand. The potentials have no explicit long-range electrostatics. PET-MAD's energies favour large dipoles more than r²SCAN's do, so it probably exaggerates differences between layers. The slab's free faces can set its gap. The melt's height is fixed by an assumed volume for each oxide, which the added thickness mostly repeats.", "note": "This is one small glass. Its step scatters from glass to glass by 0.6 to 1.2 V, depending on the layer, so only the mean of many is a prediction. A state's shares are as the DFT code divides it among the atoms, and another division would give other shares.", "zero_of_the_shifts": "The blank only adds HfO₂ to HfO₂, which should shift nothing, yet its vacuum step lies 0.26 ± 0.05 V from that of the stack with no layer, for an unknown cause. So the zero of these shifts is unsure by about that much, and those from the blank were mostly more negative than the measured ones.", "threshold_shift_of_all_cells_V": {"mean": -1.093, "standard_error": 0.077, "cells": 128, "mean_from_the_stack_with_no_layer": -0.828}, "r2SCAN": {"vacuum_step_hafnia_less_silica_eV": 0.566, "slab_gap_eV": 3.342, "highest_filled_state_shares": {"Si": 0.0, "O": 0.95, "Hf": 0.05, "Ca": 0.01, "Ba": 0.0}, "lowest_empty_state_shares": {"Si": 0.29, "O": 0.68, "Hf": 0.0, "Ca": 0.0, "Ba": 0.02}, "threshold_shift_V": -2.193, "largest_force_left_eV_per_angstrom": 0.1, "dopants": {"Ba": {"effective_coordination_number": 5.37, "oxygen_bond_angstrom": 2.69, "share_of_its_oxygens_on_Si": 0.85, "share_of_its_oxygens_on_Hf": 0.35}, "Ca": {"effective_coordination_number": 5.25, "oxygen_bond_angstrom": 2.352, "share_of_its_oxygens_on_Si": 0.21, "share_of_its_oxygens_on_Hf": 0.84}}, "Si_O_Si_bridges": 41, "oxygens_on_one_Si": 14, "O_O_bonds": 0}, "structure_from_the_learned_potentials": {"cell_angstrom": [10.5, 10.5, 29.0], "elements": "Si Si O O Si O O Si O Si Si Si O O O O Si Si O O O O Si O O O O O Si O Si O O O O O Si O Si O Si O O O O O O O O O Si O Si Si Si Si O Si O O O O O Si Si O O O O O O Si O O O O O O Hf O O O O O Hf O O Hf O Hf O O Hf O O O Hf Hf O Hf Hf O O Hf O O O O Hf Hf O Hf Hf Hf O O O O Hf O O O O O O O Hf O Hf Hf O O Hf O O O O Hf Hf Hf O Hf O O Ca Ca Ca O O Ba O Ba O O Ca Ba Ba O O O", "tags": "1001111011100101110100101010010110101001110001111110100011100001001110101122122121122222211111211212222112122221212111122211111121222121212111221111111111111111", "positions_angstrom": [[5.138, 4.351, 13.946], [10.06, 7.42, 6.318], [2.42, 7.739, 7.456], [3.243, 8.073, 9.828], [0.745, 8.94, 15.709], [0.299, 3.283, 9.401], [6.431, 5.572, 10.19], [6.4, 3.985, 6.864], [6.46, 0.45, 11.034], [1.414, 0.002, 12.157], [9.525, 2.72, 10.308], [7.18, 6.887, 6.011], [9.618, 8.591, 7.37], [1.898, 7.417, 20.127], [2.889, 2.609, 8.38], [0.817, 9.086, 9.61], [9.896, 4.002, 13.011], [7.782, 4.999, 9.514], [6.654, 5.325, 5.922], [9.473, 5.365, 12.233], [2.307, 5.9, 5.66], [6.117, 7.909, 5.281], [5.124, 5.132, 11.065], [0.992, 3.598, 6.854], [4.218, 4.182, 10.02], [8.722, 7.001, 5.452], [8.978, 3.239, 14.073], [6.251, 1.048, 8.428], [8.091, 9.01, 7.734], [5.502, 4.089, 12.312], [3.432, 8.661, 8.306], [1.66, 0.729, 10.656], [4.567, 9.043, 14.246], [0.709, 1.144, 8.302], [8.296, 3.758, 10.394], [4.889, 4.062, 7.434], [9.751, 6.572, 11.187], [2.571, 5.163, 8.135], [4.986, 8.916, 5.906], [9.255, 7.898, 11.994], [1.463, 0.02, 9.179], [2.124, 9.375, 14.966], [0.806, 8.001, 5.414], [0.138, 6.085, 7.078], [6.625, 2.439, 6.283], [5.25, 0.715, 20.004], [8.742, 1.362, 9.864], [3.722, 3.63, 14.218], [7.867, 9.6, 13.424], [8.906, 6.19, 9.812], [1.759, 8.126, 10.577], [2.778, 10.134, 8.299], [9.339, 9.094, 13.154], [1.266, 2.675, 8.189], [3.678, 4.028, 8.5], [6.469, 0.862, 6.803], [4.358, 6.359, 11.63], [3.279, 8.21, 14.854], [5.318, 5.907, 14.356], [7.447, 4.266, 8.063], [7.717, 10.283, 6.747], [4.834, 8.659, 7.512], [3.55, 8.438, 5.219], [7.268, 0.538, 9.682], [1.484, 5.181, 6.909], [7.299, 7.582, 7.497], [2.061, 1.04, 13.155], [7.794, 9.524, 9.235], [10.052, 8.63, 14.59], [5.354, 0.035, 5.878], [0.856, 6.787, 10.823], [2.321, 7.546, 5.841], [1.303, 5.793, 18.286], [6.157, 0.918, 15.883], [3.67, 4.161, 23.73], [6.115, 7.655, 23.777], [7.87, 0.821, 20.028], [6.435, 5.903, 21.965], [7.552, 0.655, 22.245], [6.711, 7.921, 15.96], [3.714, 5.9, 21.769], [3.99, 7.972, 16.365], [10.308, 4.312, 19.645], [8.968, 9.403, 21.768], [7.552, 4.154, 22.251], [8.922, 7.656, 23.726], [3.668, 0.656, 23.72], [2.303, 7.652, 22.247], [6.11, 0.651, 23.77], [1.081, 5.62, 15.378], [7.02, 5.658, 17.311], [9.678, 5.563, 15.693], [8.596, 9.257, 19.565], [7.612, 9.738, 17.887], [8.916, 0.657, 23.722], [7.404, 7.762, 20.213], [1.416, 3.73, 18.384], [10.216, 5.903, 23.354], [9.621, 7.56, 18.897], [2.303, 4.154, 22.251], [4.968, 9.401, 23.349], [6.434, 2.405, 21.963], [1.188, 9.404, 21.967], [2.829, 7.19, 18.202], [2.592, 0.638, 20.103], [6.114, 4.15, 23.781], [4.505, 7.663, 19.27], [8.962, 2.408, 21.769], [4.965, 5.902, 23.357], [2.3, 0.655, 22.25], [3.713, 2.411, 21.771], [0.194, 6.306, 19.923], [7.555, 7.653, 22.251], [3.896, 2.266, 19.638], [1.184, 5.903, 21.96], [1.592, 3.995, 16.361], [8.003, 2.412, 17.861], [2.533, 9.256, 18.306], [8.92, 2.727, 19.618], [8.92, 4.161, 23.727], [3.716, 9.401, 21.765], [1.183, 2.404, 21.96], [10.378, 10.164, 19.594], [4.947, 10.16, 17.803], [2.642, 3.877, 19.99], [5.307, 2.686, 18.307], [1.222, 0.34, 18.482], [0.372, 10.207, 16.639], [10.215, 9.402, 23.356], [5.63, 9.534, 16.054], [0.865, 7.651, 23.777], [0.859, 0.655, 23.778], [4.965, 2.404, 23.356], [4.023, 5.64, 17.494], [0.863, 4.151, 23.777], [0.143, 2.146, 18.384], [3.672, 7.654, 23.719], [4.095, 9.579, 19.621], [10.214, 2.404, 23.354], [5.48, 6.323, 16.295], [7.583, 4.086, 20.163], [6.579, 1.006, 18.328], [6.439, 9.402, 21.957], [8.962, 5.905, 21.768], [8.727, 7.278, 16.784], [8.043, 3.96, 16.174], [4.441, 2.622, 16.257], [0.98, 7.543, 16.486], [0.838, 4.351, 13.681], [2.542, 3.259, 11.981], [2.031, 8.975, 11.949], [5.842, 8.411, 12.025], [6.169, 3.581, 14.938], [2.558, 6.836, 14.437], [6.205, 5.938, 19.56], [0.705, 1.875, 15.16], [7.084, 1.575, 13.32], [2.696, 2.048, 17.928], [10.329, 10.273, 12.545], [10.165, 2.82, 11.825]]}, "structure_after_r2SCAN": {"cell_angstrom": [10.5, 10.5, 29.0], "elements": "Si Si O O Si O O Si O Si Si Si O O O O Si Si O O O O Si O O O O O Si O Si O O O O O Si O Si O Si O O O O O O O O O Si O Si Si Si Si O Si O O O O O Si Si O O O O O O Si O O O O O O Hf O O O O O Hf O O Hf O Hf O O Hf O O O Hf Hf O Hf Hf O O Hf O O O O Hf Hf O Hf Hf Hf O O O O Hf O O O O O O O Hf O Hf Hf O O Hf O O O O Hf Hf Hf O Hf O O Ca Ca Ca O O Ba O Ba O O Ca Ba Ba O O O", "tags": "1001111011100101110100101010010110101001110001111110100011100001001110101122122121122222211111211212222112122221212111122211111121222121212111221111111111111111", "positions_angstrom": [[5.248, 4.423, 13.726], [10.06, 7.42, 6.318], [2.42, 7.739, 7.456], [3.258, 8.052, 9.8], [0.991, 8.631, 15.467], [0.267, 3.285, 9.369], [6.44, 5.64, 10.065], [6.4, 3.985, 6.864], [6.448, 0.405, 11.0], [1.416, -0.075, 12.189], [9.502, 2.699, 10.28], [7.18, 6.887, 6.011], [9.618, 8.591, 7.37], [2.205, 6.964, 19.759], [2.889, 2.609, 8.38], [0.824, 9.05, 9.556], [9.888, 3.893, 12.99], [7.804, 4.996, 9.497], [6.654, 5.325, 5.922], [9.577, 5.285, 12.196], [2.307, 5.9, 5.66], [6.117, 7.909, 5.281], [5.17, 5.107, 10.96], [0.992, 3.598, 6.854], [4.277, 4.091, 9.987], [8.722, 7.001, 5.452], [8.827, 3.202, 13.96], [6.251, 1.048, 8.428], [8.091, 9.01, 7.734], [5.788, 4.148, 12.162], [3.432, 8.661, 8.306], [1.63, 0.679, 10.675], [4.634, 8.685, 13.789], [0.709, 1.144, 8.302], [8.273, 3.74, 10.375], [4.889, 4.062, 7.434], [9.809, 6.502, 11.165], [2.571, 5.163, 8.135], [4.986, 8.916, 5.906], [9.252, 7.819, 11.943], [1.456, 0.008, 9.188], [2.28, 8.934, 14.56], [0.806, 8.001, 5.414], [0.138, 6.085, 7.078], [6.625, 2.439, 6.283], [5.658, 0.291, 19.596], [8.725, 1.351, 9.793], [4.035, 3.394, 13.9], [7.898, 9.517, 13.417], [8.947, 6.153, 9.788], [1.766, 8.089, 10.531], [2.778, 10.134, 8.299], [9.363, 8.97, 13.152], [1.266, 2.675, 8.189], [3.678, 4.028, 8.5], [6.469, 0.862, 6.803], [4.312, 6.293, 11.456], [3.425, 7.742, 14.44], [5.219, 6.008, 13.982], [7.447, 4.266, 8.063], [7.717, 10.283, 6.747], [4.834, 8.659, 7.512], [3.55, 8.438, 5.219], [7.266, 0.53, 9.667], [1.484, 5.181, 6.909], [7.299, 7.582, 7.497], [2.024, 0.96, 13.206], [7.78, 9.506, 9.228], [10.126, 8.395, 14.514], [5.354, 0.035, 5.878], [0.888, 6.736, 10.755], [2.321, 7.546, 5.841], [1.53, 5.372, 17.851], [6.23, 0.662, 15.556], [4.084, 3.751, 23.404], [6.53, 7.245, 23.452], [8.235, 0.435, 19.69], [6.849, 5.493, 21.64], [7.966, 0.246, 21.92], [6.878, 7.663, 15.533], [4.129, 5.49, 21.443], [4.167, 7.639, 15.958], [10.684, 3.877, 19.39], [9.383, 8.993, 21.443], [7.967, 3.744, 21.926], [9.337, 7.246, 23.4], [4.083, 0.246, 23.395], [2.718, 7.242, 21.921], [6.525, 0.241, 23.444], [1.285, 5.278, 15.444], [7.204, 5.564, 17.175], [9.889, 5.26, 15.739], [9.024, 8.901, 19.281], [8.171, 9.39, 17.545], [9.331, 0.248, 23.396], [7.764, 7.41, 19.889], [1.775, 3.33, 18.144], [10.631, 5.493, 23.029], [9.979, 7.172, 18.625], [2.718, 3.745, 21.926], [5.383, 8.991, 23.023], [6.848, 1.996, 21.637], [1.603, 8.994, 21.642], [3.049, 6.837, 17.846], [3.038, 0.223, 19.804], [6.528, 3.74, 23.455], [4.793, 7.191, 18.853], [9.377, 1.999, 21.443], [5.38, 5.492, 23.031], [2.715, 0.245, 21.924], [4.128, 2.001, 21.445], [0.488, 5.874, 19.632], [7.97, 7.243, 21.925], [4.327, 1.874, 19.349], [1.599, 5.493, 21.634], [1.89, 3.468, 16.103], [8.404, 1.981, 17.472], [2.928, 8.899, 18.0], [9.272, 2.287, 19.296], [9.335, 3.751, 23.401], [4.131, 8.991, 21.439], [1.598, 1.994, 21.634], [10.805, 9.805, 19.334], [5.458, 9.57, 17.47], [3.061, 3.514, 19.692], [5.689, 2.324, 17.98], [1.642, -0.016, 18.219], [0.762, 9.916, 16.402], [10.63, 8.993, 23.03], [5.73, 9.212, 15.542], [1.28, 7.241, 23.451], [1.274, 0.245, 23.453], [5.38, 1.994, 23.03], [4.1, 5.226, 16.961], [1.278, 3.741, 23.451], [0.505, 1.75, 18.082], [4.087, 7.244, 23.394], [4.512, 9.139, 19.271], [10.629, 1.994, 23.028], [5.689, 6.008, 15.997], [7.971, 3.677, 19.814], [6.939, 0.572, 17.914], [6.854, 8.992, 21.632], [9.377, 5.496, 21.443], [8.836, 7.16, 16.574], [8.162, 3.827, 16.181], [4.431, 2.665, 16.091], [1.263, 7.285, 16.314], [0.832, 4.078, 13.682], [2.512, 3.139, 11.961], [2.013, 8.917, 11.896], [6.083, 8.222, 11.76], [6.198, 4.031, 15.03], [2.565, 6.396, 14.165], [6.51, 5.614, 19.332], [0.343, 1.633, 15.193], [6.978, 1.512, 13.244], [3.076, 1.673, 17.709], [10.331, 10.174, 12.572], [10.129, 2.721, 11.783]]}, "run_times": ["melt and quench of 2 cells with the learned potential PET-MAD, 64 runs (160 atoms): 1,966 to 6,242 s each on 4 vCPUs (AMD EPYC, Intel Xeon).", "r²SCAN relaxation, 128 runs (160 atoms): 118 to 1,112 s each on 16 vCPUs (AMD EPYC, Intel Xeon).", "HSE06 single point, 4 runs (160 atoms): 519 to 1,405 s each on 16 vCPUs (AMD EPYC, Intel Xeon)."]}